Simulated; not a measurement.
{"formula": "CeP2Se6", "space_group": "P4_2/m", "property": "refractive index and optical absorption", "method": {"name": "r²SCAN+rVV10 by independent particles, moved to HSE06's gap, without excitons, local fields, phonons or spin–orbit coupling", "program": "dft", "known_error": "In our tests on 54 crystals with direct gaps over 1.2 eV, it missed the refractive index measured below the gap by 3% on average, while Abbe numbers were about a quarter too high, and absorption near the edge was often only half the measured."}, "notes": ["Local fields, which are strong in a molecule or a molecular ion, would lower the index most along its bonds, and can halve the birefringence. r²SCAN+rVV10 misplaces the f levels of Ce, so the transitions from or to them are unreliable.", "The onsets share the error of HSE06's gap. In our three tests on gaps that end in an empty f level, HSE06 without spin–orbit coupling lay 0 to 1.1 eV above the measured optical gap.", "The remaining notes are on the crystal's structure and ground state.", "r²SCAN leaves the 4f electron of trivalent Ce at the Fermi level, which can make an insulator a metal. A partly filled 4f shell has several states in r²SCAN, and a calculation can end in one that is up to 0.1 eV per atom above the lowest."], "caution": "Some of these results are doubtful; see the notes after them.", "structure": {"cell": {"a": 7.008, "c": 10.336}, "sites": [["Ce", "2e", 0, 0, 0.25], ["P", "4j", 0.0598, 0.3506, 0], ["Se", "4j", 0.1949, 0.8314, 0], ["Se", "8k", 0.2313, 0.3238, 0.1742]], "relaxed_in": "r²SCAN+rVV10", "starting_structure": "a guess, made by putting other elements into another crystal's structure, and relaxing or resizing it with learned potentials"}, "values": {"refractive_index_at_long_wavelengths": 2.89, "electronic_permittivity": 8.35, "refractive_index_at_589_nm": 2.28, "refractive_index_at_589_nm_by_polarisation": {"across c": 2.42, "along c": 2.06}, "birefringence_at_long_wavelengths": 0.365, "birefringence_at_589_nm": 0.355, "abbe_number": null, "onset_of_direct_absorption_at_1_per_μm_eV": 1.44, "onset_above_band_gap_eV": 0.03, "onset_of_direct_absorption_at_10_per_μm_eV": 1.56, "direct_absorption_at_589_nm_per_μm": 22, "efficiency_of_an_ideal_solar_cell_0.5_μm_thick_by_direct_absorption_percent": 32.1}, "ground_state": {"method": "r²SCAN+rVV10", "program": "dft", "energy_above_hull_meV_per_atom": 0, "magnetic_order": "none"}, "notes_on_the_results": {"notes": ["Every transition is moved up by 0.63 eV, which makes the least direct gap 1.42 eV, as in HSE06. That is also its band gap, to within 0.02 eV.", "The transition across r²SCAN+rVV10's least direct gap, at X, is weak: its Kane energy 2|p|²/m is 0.01 eV, as a mean over polarisations (0.00 across c and 0.04 along c). That is summed over the 2 transitions within about 0.03 eV of the lowest. The first transition at that point whose mean Kane energy is 1 eV or more lies 2.77 eV higher.", "The polarisations' onsets lie close together: their spread, from where one reaches 1 per μm to where all do, is 0.06 eV.", "Up to 8 eV, the mean ε₂, smoothed by 0.1 eV, has peaks of 9.7 at 1.8 eV, 8.7 at 5.3 eV and 7.6 at 6.6 eV.", "Light of 589 nm lies above the direct gap, so the index there is the real part of a complex one, which we haven't tested and which can change fast with the wavelength. The mean index doesn't rise from 656 nm to 486, where it is 2.87 and 2.48, so it has no Abbe number.", "Sunlight (AM1.5G) offers 32.3 mA/cm² above the band gap of 1.41 eV, of which a film 500 nm thick on a mirror, with no reflection at its front, absorbs 31.2. With only the radiative loss of a perfect absorber with that gap, a film's efficiency would be 32.1%.", "Spin–orbit coupling, which is left out, narrows the band gap by 0.09 eV, and may move the onsets by as much.", "The remaining notes are on the crystal's structure and ground state.", "At its size, the gap in r²SCAN+rVV10 is typically 20 to 40% too narrow, by our tests, and can be under half the real one.", "Its Ce comes out tetravalent, with no moment, which is doubtful in a compound without N, O, F or Cl: in our tests Ce was trivalent in all 30 such compounds that had a gap and a measured structure, though most of their formulas ask for that. So the real crystal, if it exists, may have moments on Ce, and then a narrower gap or none, whatever the method's usual error."]}, "run_times": {"this_property": ["HSE06 single point (18 atoms, 32 k-points): 54 s on 32 vCPUs (AMD EPYC).", "r²SCAN+rVV10 single point with independent-particle optics (18 atoms, 64 k-points, 232 bands, k·p interpolation between the k-points): 77 s on 4 vCPUs (AMD EPYC).", "r²SCAN+rVV10 single point with independent-particle optics (18 atoms, 64 k-points, 1 k-point for the optics, 52 empty bands): 28 s on 16 vCPUs (AMD EPYC).", "Together these used 41 vCPU-minutes."]}}